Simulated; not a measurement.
{"formula": "Pd12PtSn3", "space_group": "P4/mmm", "property": "relaxed structure and formation energy", "method": {"name": "r²SCAN", "program": "dft", "known_error": "On alloys and other crystals with few anions or none in our tests, it missed measured formation enthalpies by 0.05 eV per atom and volumes by 1.5% on average. Its competing phases and elements may have used any of our builds. Put on one zero, their energies agreed within 0.13 meV per atom in nine of ten, but about one magnetic run in fifty ended in another state."}, "notes": ["A learned potential took the relaxation's first steps, and DFT finished it. No distortion of lower symmetry was looked for, except any that an order of spins or orbitals brings, so the crystal may be unstable against one.", "The values with spin–orbit coupling rest on a further run, with no atom moved. All the others leave it out.", "The hull is built from a list of measured and predicted phases of these elements, in the same method. Most of those were relaxed by a learned potential and then loosely by DFT, which in a few left the potential's cell as it was.", "In our tests the cohesive energies of 22 transition metals missed by 0.4 eV per atom on average, and a compound carries its elements' errors in proportion.", "The states at the Fermi level are averaged over about 0.1 eV.", "A label such as Pd1 counts that element's sites, in the structure's order.", "The formation energy is relative to fcc Pd (ferromagnetic in r²SCAN, unlike the real metal; the moments lower that metal by about 10 meV per Pd atom), fcc Pt and grey Sn.", "Our list of phases has no other structure of this formula, so none was compared.", "r²SCAN puts grey tin, the reference for Sn, about 0.1 eV per atom too far below white tin, the metal (against the real difference in Mehl et al., arXiv:2010.07168). So a metal's formation energy can be about 0.1 eV too high for each Sn atom, as our fit to measured intermetallics also finds, with a wide scatter. That changes its energy above the hull only where elemental Sn is a competing phase."], "values": {"formation_energy_eV_per_atom": -0.37, "energy_above_hull_meV_per_atom": 18, "cohesive_energy_eV_per_atom": 4.41, "band_gap_eV": 0.0, "states_at_fermi_level_per_eV_per_atom": 0.44, "unenhanced_sommerfeld_coefficient_mJ_per_K2_per_mol_of_atoms": 1.05, "density_g_per_cm3": 12.05, "volume_Å3_per_atom": 15.75, "magnetic_order": "none", "formation_energy_with_spin_orbit_eV_per_atom": -0.368, "band_gap_with_spin_orbit_eV": 0.0, "states_at_fermi_level_with_spin_orbit_per_eV_per_atom": 0.48, "dimensions_of_bonding": 3, "is_polar": false, "nearest_neighbours_Å": {"Pd–Sn": 2.78, "Pd–Pd": 2.79, "Pd–Pt": 2.79}, "neighbours": {"Pd1": "8 Pd at 2.79 Å and 4 Pt at 2.83 Å [cuboctahedron]", "Pd2 and Pd5": "4 Sn at 2.83 Å and 8 Pd at 2.82 to 2.83 Å [cuboctahedron]", "Pd3": "8 Pd (4 at 2.80 and 4 at 2.82 Å) and 4 Sn at 2.83 Å [cuboctahedron]", "Pd4": "2 Sn at 2.78 Å, 8 Pd (2 at 2.79, 2 at 2.80 and 4 at 2.83 Å) and 2 Pt at 2.79 Å [cuboctahedron]", "Pt": "12 Pd (8 at 2.79 and 4 at 2.83 Å) [cuboctahedron]", "Sn1 and Sn2": "12 Pd at 2.78 to 2.83 Å [cuboctahedron]"}, "shortest_distances_of_other_pairs_Å": {"Pt–Sn": 3.88, "Pt–Pt": 4.0, "Sn–Sn": 4.0}, "lowest_mixture_of_other_formulas": [{"formula": "Pd5Sn", "space_group": "Cmme", "share_of_atoms": 0.516, "formation_energy_eV_per_atom": -0.353, "structure_is_by_analogy": true}, {"formula": "Pd3Sn", "space_group": "Pm-3m", "share_of_atoms": 0.344, "formation_energy_eV_per_atom": -0.5, "structure_is_from": "the Materials Project"}, {"formula": "Pd4Pt4Sn", "space_group": "I4/mmm", "share_of_atoms": 0.141, "formation_energy_eV_per_atom": -0.242, "structure_is_from": "Alexandria"}], "energy_above_that_mixture_meV_per_atom": 18}, "structure": {"cell": {"a": 3.996, "c": 15.78}, "sites": [["Pd", "1a", 0, 0, 0], ["Pd", "1b", 0, 0, 0.5], ["Pd", "2g", 0, 0, 0.2471], ["Pd", "4i", 0, 0.5, 0.123], ["Pd", "4i", 0, 0.5, 0.3728], ["Pt", "1c", 0.5, 0.5, 0], ["Sn", "1d", 0.5, 0.5, 0.5], ["Sn", "2h", 0.5, 0.5, 0.2456]], "relaxed_in": "r²SCAN", "before_relaxation": {"source": "a calculated one from the Alexandria database", "space_group": "P4/mmm", "cell": {"a": 4.033, "c": 15.943}, "sites": [["Pd", "1a", 0, 0, 0], ["Pd", "1b", 0, 0, 0.5], ["Pd", "2g", 0, 0, 0.2475], ["Pd", "4i", 0, 0.5, 0.1229], ["Pd", "4i", 0, 0.5, 0.3731], ["Pt", "1c", 0.5, 0.5, 0], ["Sn", "1d", 0.5, 0.5, 0.5], ["Sn", "2h", 0.5, 0.5, 0.2455]]}}, "notes_on_the_results": {"notes": ["The relaxed crystal is itself among the listed phases, one from Alexandria.", "No lower state came from starting with parallel or opposed spins."]}, "run_times": {"relaxation_and_ground_state": ["The learned potential PET-MAD, first guess at the structure, which DFT may not use (16 atoms): 11 s on 4 vCPUs (AMD EPYC).", "r²SCAN single point, 5 runs (16 atoms): from 14 s (243 k-points, light settings) to 53 s (256 k-points, light settings) on 4 vCPUs (Intel Xeon), summing to 2.3 min.", "r²SCAN single point, 7 runs: from 16 s (16 atoms, 243 k-points, spin-polarised, light settings) to 72 s (32 atoms, 128 k-points, spin-polarised, light settings) on 16 vCPUs, summing to 3.7 min.", "r²SCAN relaxation (16 atoms, 196 k-points, 4 steps): 11 s on 16 vCPUs (Intel Xeon).", "r²SCAN single point with band energies (16 atoms, 196 k-points, bands at 111 k-points): 63 s on 16 vCPUs (Intel Xeon).", "r²SCAN single point with density of states (16 atoms, 98 k-points, 784-point k-mesh for the density of states): 16 s on 16 vCPUs (Intel Xeon).", "r²SCAN+SOC single point with density of states (16 atoms, 98 k-points, 784-point k-mesh for the density of states): 95 s on 16 vCPUs (Intel Xeon).", "Together these used 2.0 vCPU-hours."]}}